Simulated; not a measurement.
{"formula": "CH6N8O5", "space_group": "P2_1/m", "property": "relaxed structure and formation energy", "method": {"name": "r²SCAN+rVV10", "program": "dft", "known_error": "On molecular and organic crystals with hydrogen in our tests, none with a Hubbard U, it put 14 formation energies 0.1 eV per atom below their measured enthalpies, and made volumes 5% too small, on average. Its competing phases and elements may have used any of our builds. Put on one zero, their energies agreed within 0.13 meV per atom in nine of ten, but about one magnetic run in fifty ended in another state."}, "notes": ["The hull is built from a list of measured and predicted phases of these elements, in the same method. Most of those were relaxed by a learned potential and then loosely by DFT, which in a few left the potential's cell as it was.", "The formation energy leaves out zero-point energy, which matters with so much hydrogen, and in our tests those of compounds rich in N–H bonds lay 0.06 to 0.19 eV per atom below their measured enthalpies.", "The cohesive energy is relative to free atoms, and not to free molecules.", "An organic compound can lie far above the hull and still keep, since its bonds change only over high barriers.", "The groups are judged by their atoms' distances, and leave out bonds to metals.", "A label such as H1 counts that element's sites, in the structure's order.", "The formation energy is relative to graphite, H₂ molecules, O₂ molecules and N₂ molecules.", "Our list of phases has no other structure of this formula, so none was compared.", "In a crystal of molecules, the gap in r²SCAN+rVV10 was typically 35 to 45% narrower than by G₀W₀ in our tests."], "values": {"formation_energy_eV_per_atom": -0.208, "energy_above_hull_meV_per_atom": 498, "cohesive_energy_eV_per_atom": 3.93, "band_gap_eV": 3.54, "gap_is_direct": true, "least_direct_gap_eV": 3.54, "density_g_per_cm3": 1.84, "volume_Å3_per_atom": 9.48, "magnetic_order": "none", "covalent_groups_of_non_metals_per_formula_unit": {"CH4N5": 1, "H2O": 1, "N3O4": 1}, "dimensions_of_bonding": 0, "is_polar": false, "nearest_neighbours_Å": {"H–O": 0.97, "H–N": 1.01, "N–N": 1.12, "O–N": 1.22, "C–N": 1.31}, "neighbours": {"C": "3 N (1 at 1.31, 1 at 1.32 and 1 at 1.38 Å)", "H1 and H4": "1 O at 0.97 Å, facing 1 O at 2.01 to 2.05 Å (O–H···O 139 to 169°)", "H2 and H5": "1 N at 1.01 to 1.02 Å, facing 1 O at 2.01 to 2.19 Å (N–H···O 155 to 160°)", "H3 and H6": "1 N at 1.02 Å, facing 1 O at 1.81 to 1.87 Å (N–H···O 165 to 178°)", "O1": "2 H at 0.97 Å (105° apart)", "O2, O3, O4 and O5": "1 N at 1.22 to 1.25 Å", "N1 and N2": "2 H at 1.01 to 1.02 Å (118 to 121° apart) and 1 C at 1.31 to 1.32 Å", "N3": "2 N at 1.36 and 1.37 Å (117° apart)", "N4 and N6": "2 O at 1.22 to 1.25 Å and 1 N at 1.36 to 1.37 Å", "N5": "1 N at 1.12 Å", "N7": "2 N at 1.12 and 1.23 Å (169° apart)", "N8": "1 N at 1.23 Å and 1 C at 1.38 Å (N–N–C 120°)"}, "lowest_mixture_of_other_formulas": [{"formula": "H2O", "space_group": "R-3", "share_of_atoms": 0.45, "formation_energy_eV_per_atom": -1.067, "structure_is_from": "the Materials Project"}, {"formula": "N2", "space_group": "P4_2/mnm", "share_of_atoms": 0.4, "formation_energy_eV_per_atom": -0.047, "structure_is_from": "the Materials Project"}, {"formula": "CO2", "space_group": "Pa-3", "share_of_atoms": 0.15, "formation_energy_eV_per_atom": -1.384, "structure_is_from": "the Materials Project"}], "energy_above_that_mixture_meV_per_atom": 498}, "measured": ["Measured at 100 K: a = 7.281 Å, b = 5.938 Å, c = 9.832 Å and β = 110.61° (Dalton Transactions, 2009; COD 7000349). The relaxed volume is 4.7% smaller. In the measured cell, the relaxed fractional coordinates put every atom but H within 0.07 Å of its measured place, and every H within 0.29 Å. A measured place of H is often rough, above all where it was found with X-rays, which hardly see H and put it too near the atom that it is bonded to.", "Measured: volume 9.95 Å³/atom (100 K, diffraction)."], "structure": {"cell": {"a": 7.184, "b": 5.739, "c": 9.818, "beta": 110.46}, "sites": [["C", "2e", 0.094, 0.25, 0.1512], ["H", "2e", 0.034, 0.25, 0.7571], ["H", "2e", 0.2034, 0.25, 0.3713], ["H", "2e", 0.2539, 0.25, 0.0203], ["H", "2e", 0.2512, 0.25, 0.7635], ["H", "2e", 0.3965, 0.25, 0.2086], ["H", "2e", 0.9446, 0.25, 0.2943], ["O", "2e", 0.1698, 0.25, 0.8242], ["O", "2e", 0.3687, 0.25, 0.6057], ["O", "2e", 0.6893, 0.25, 0.7138], ["O", "2e", 0.6927, 0.25, 0.3113], ["O", "2e", 0.8822, 0.25, 0.5377], ["N", "2e", 0.0792, 0.25, 0.2809], ["N", "2e", 0.2626, 0.25, 0.1267], ["N", "2e", 0.5387, 0.25, 0.4637], ["N", "2e", 0.5414, 0.25, 0.6042], ["N", "2e", 0.5977, 0.25, 0.0094], ["N", "2e", 0.7173, 0.25, 0.4437], ["N", "2e", 0.7613, 0.25, 0.0291], ["N", "2e", 0.9306, 0.25, 0.0241]], "relaxed_in": "r²SCAN+rVV10", "before_relaxation": {"source": "a measured one from the Crystallography Open Database", "space_group": "P2_1/m", "cell": {"a": 7.281, "b": 5.938, "c": 9.832, "beta": 110.61}, "sites": [["C", "2e", 0.0927, 0.25, 0.1493], ["H", "2e", 0.06, 0.25, 0.779], ["H", "2e", 0.169, 0.25, 0.346], ["H", "2e", 0.249, 0.25, 0.042], ["H", "2e", 0.249, 0.25, 0.766], ["H", "2e", 0.361, 0.25, 0.196], ["H", "2e", 0.966, 0.25, 0.281], ["O", "2e", 0.1758, 0.25, 0.824], ["O", "2e", 0.3659, 0.25, 0.6018], ["O", "2e", 0.6817, 0.25, 0.7101], ["O", "2e", 0.6914, 0.25, 0.3118], ["O", "2e", 0.8726, 0.25, 0.5376], ["N", "2e", 0.0752, 0.25, 0.278], ["N", "2e", 0.2592, 0.25, 0.1276], ["N", "2e", 0.5331, 0.25, 0.4596], ["N", "2e", 0.5362, 0.25, 0.6002], ["N", "2e", 0.6056, 0.25, 0.0128], ["N", "2e", 0.7126, 0.25, 0.4433], ["N", "2e", 0.764, 0.25, 0.0283], ["N", "2e", 0.9329, 0.25, 0.0204]]}}, "notes_on_the_results": {"notes": ["DFT reaches this structure both by itself and after a learned potential has taken the relaxation's first steps. No distortion of lower symmetry was looked for, except any that an order of spins or orbitals brings, so the crystal may be unstable against one.", "The strongest bonds, judged by their lengths, form separate CH₄N₅, N₃O₄ and H₂O groups, and the shortest contact between those is H–O at 1.81 Å. Between atoms other than H it is O–N at 2.80 Å.", "The relaxed crystal is itself among the listed phases, and the Materials Project or the COD lists a sample in its space group.", "No moments survive from a start with parallel spins.", "The band gap is direct, at the zone-boundary point k = (0, 0, 0.5). Here k is in the reciprocal axes of the conventional cell."]}, "run_times": {"relaxation_and_ground_state": ["The learned potential PET-MAD, first guess at the structure, which DFT may not use (40 atoms): 18 s on 4 vCPUs (Intel Xeon).", "r²SCAN+rVV10 single point, 2 runs (40 atoms, 24 k-points, spin-polarised): 8 to 10 s each on 16 vCPUs (AMD EPYC).", "r²SCAN+rVV10 relaxation, 4 runs (40 atoms): from 12 s (96 k-points, 2 steps) to 21 s (24 k-points, 15 steps) on 16 vCPUs (AMD EPYC), summing to 64 s.", "r²SCAN+rVV10 single point with band energies, 2 runs (40 atoms, 24 k-points): 10 s (bands at 41 k-points) and 13 s (bands at 85 k-points) on 16 vCPUs (AMD EPYC).", "Together these used 29 vCPU-minutes."]}}